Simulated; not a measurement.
{"formula": "In5SnSb3Te", "space_group": "P1", "property": "surface energy and work function", "of": {"face": "(0 1 0)", "terminations": ["In, with Te at 0.82 Å beneath it as cut", "Sn, with In at 0.76 Å beneath it as cut"]}, "method": {"name": "r²SCAN+rVV10 on a slab", "program": "dft", "known_error": "In our r²SCAN tests, work functions were 0.2 eV too low on average and up to 0.7 (37 faces of 16 crystals), and five elements' mean surface energies within 21% of measurement; compounds' are untested."}, "notes": ["The surface stress is rough: in our test on one face of a metal, it went from 0.8 to 1.9 N/m with the mesh and the thickness.", "The cut breaks 4.2 In–Sn (2.77 to 2.78 Å), 2.1 In–Sb (2.83 Å) and 2.1 In–Te (2.94 Å) bonds per nm², for the two new faces together.", "The slab's two sides differ, so its energy and stress are their means, and any pair of numbers is in the order of the terminations.", "The slab is bare and stoichiometric. A learned potential (PET-OMat) chose its cut and starting positions, from which r²SCAN+rVV10 relaxed it, with its middle held. A reconstruction may have been missed, and no other thickness was tried.", "The values leave out spin–orbit coupling.", "The remaining notes are on the crystal's structure and ground state.", "Without spin–orbit coupling, a narrow gap in r²SCAN+rVV10 of a compound of Sb, Te, Hg or Tl can be too wide as well as too narrow."], "caution": "Some of these results are doubtful; see the notes after them.", "structure": {"cell": {"a": 6.549, "b": 8.034, "c": 8.017, "alpha": 80.25, "beta": 65.87, "gamma": 65.92}, "sites": [["In", "1a", 0, 0, 0], ["In", "1a", 0.1793, 0.4049, 0.201], ["In", "1a", 0.3926, 0.8074, 0.385], ["In", "1a", 0.602, 0.1951, 0.5753], ["In", "1a", 0.7985, 0.6151, 0.7836], ["Sn", "1a", 0.0499, 0.1037, 0.2897], ["Sb", "1a", 0.2497, 0.5044, 0.49], ["Sb", "1a", 0.4368, 0.9036, 0.6896], ["Sb", "1a", 0.8452, 0.704, 0.0877], ["Te", "1a", 0.642, 0.3071, 0.8876]], "relaxed_in": "r²SCAN+rVV10", "starting_structure": "a calculated one from the Materials Project", "slab": {"atoms": 20, "thickness_A": 14.7, "surface_cell": {"a": 6.55, "b": 8.02, "gamma": 65.9}}}, "values": {"mean_surface_energy_J_per_m2": 0.65, "work_function_eV": null, "mean_tensile_surface_stress_averaged_over_directions_N_per_m": 1.1, "outer_atoms_move_out_from_slab_middle_A": [{"In": -0.88}, {"Sn": -0.03}]}, "ground_state": {"method": "r²SCAN+rVV10", "program": "dft", "energy_above_hull_meV_per_atom": 10, "magnetic_order": "none"}, "notes_on_the_results": {"notes": ["The crystal has next to no gap, but the slab has one of 0.53 eV, and its Fermi level is taken at the middle of that. So its levels are unreliable, and aren't given as values.", "Relaxing moves In atoms by up to 1.7 Å, so the values are of a face that has rearranged, and may no longer end as it was cut.", "Another cut of this face gives 0.64 J/m², as the mean of its two sides."]}, "run_times": {"this_property": ["The learned potential PET-OMat, first guess at the structure, which DFT may not use (10 atoms): 9 s on 4 vCPUs (Intel Xeon).", "The learned potential PET-OMat, screening and relaxations of candidate slabs, 3 runs (at most 112 atoms): from 59 s (1 face) to 3.0 min (18 faces) on 16 vCPUs, summing to 5.2 min.", "r²SCAN+rVV10 relaxation in a fixed cell (50 atoms, 10 k-points, cell with vacuum, 5 steps): 7 s on one H100 GPU.", "r²SCAN+rVV10 relaxation in a fixed cell, 4 runs (cell with vacuum): from 95 s (30 atoms, 15 k-points, 7 steps) to 3.5 min (40 atoms, 18 k-points, 7 steps) on 16 vCPUs (AMD EPYC), summing to 8.4 min.", "r²SCAN+rVV10 single point (50 atoms, 21 k-points, cell with vacuum): 7 s on one H100 GPU.", "r²SCAN+rVV10 single point (10 atoms, 609 k-points): 4.3 min on 4 vCPUs (Intel Xeon Platinum 8488C).", "r²SCAN+rVV10 single point, 7 runs: from 56 s (10 atoms, 567 k-points) to 4.4 min (20 atoms, 324 k-points) on 16 vCPUs, summing to 15 min.", "r²SCAN+rVV10 single point with band energies, 3 runs (cell with vacuum): from 1.8 min (20 atoms, 63 k-points, bands at 20 k-points) to 4.6 min (50 atoms, 21 k-points, bands at 11 k-points) on 16 vCPUs, summing to 11 min.", "Together these used 11 vCPU-hours and 15 s of an H100.", "These runs were for 5 cuts of its faces together."]}}